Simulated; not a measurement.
{"material": "amorphous Si₆₂Ba₁₅Al₁₄Ca₉ oxynitride with 15% N", "family": "silicate glasses and oxynitrides", "design": {"base": "Si", "second": "Al", "second_percent": 14, "third": "Ba", "third_percent": 15, "fourth": "Ca", "fourth_percent": 9, "nitrogen": 15}, "nominal_atomic_percent": {"Al": 5.44, "Ba": 5.83, "Ca": 3.5, "N": 9.17, "O": 51.95, "Si": 24.1}, "method": "One cell of this glass, which learned potentials quenched from the melt and DFT then relaxed. One cell's values scatter about the glass's. Springs kept the hot anions from pairing. So fast a quench leaves more disorder than a real glass has, and the composition may really crystallise or unmix. VASP then calculated the cells in r²SCAN+rVV10 at one k-point, without spin. A cell counts as relaxed if no force is over 0.15 eV/Å. A learned potential proposes how the ions follow a strain or a field, and directions in which it slides are pinned. That can leave one cell's modulus a fifth too high. The moduli are Voigt's averages, an upper bound. Neighbours are counted within 1.32 times the cation's usual distance to its three nearest anions, and their means are over the cations. The mean bond length averages each kind of bond's median. The formation energy is from the elements' crystals and molecules, whose runs had their own cutoff and k-meshes, with no correction. The electrons' responses are plain r²SCAN's. The spectrum is of independent electrons on a finer mesh, with the empty bands raised by HSE06's shift. Tauc's line is fitted where α is 30,000 to 200,000 per cm, and no gap is given where it ends well below the cells' lowest transitions. The index is at 633 nm, from ε∞ in a finite field, with that spectrum's dispersion.", "check_against_measurements": {"summary": "Against measurements on dense films and bulk glasses of oxides and oxynitrides, this method's mean error, and its root-mean-square error in a change, were: density 1% low and 5% (45 cases); Young's modulus 18% low and 21% (29 cases); index 1% high and 3% (34 cases); dielectric constant κ 3% low and 37% (76 cases); Tauc gap 13% low and 23% (31 cases, and 1 with no value). Over amorphous materials of all sorts, they were 1% high and 2% for 50 bond lengths, and 1% high and 13% for 53 coordination numbers. No formation energy or thermal conductivity was compared.", "properties": {"density": {"bar": "met", "least_change_taken_as_resolved": "12%"}, "Young's modulus": {"bar": "missed, with an error in a change of 21% (23% among films), against a bar of 11% and 64% for predicting no change", "least_change_taken_as_resolved": "26%"}, "refractive index": {"bar": "missed, with an error in a change of 4.1% among films, against a bar of 3.5% and 19% for predicting no change", "least_change_taken_as_resolved": "7%"}, "dielectric constant κ": {"bar": "missed, with an error in a change of 37% (45% among films), against a bar of 15% and 90% for predicting no change", "least_change_taken_as_resolved": "57%"}, "Tauc gap": {"bar": "missed, with an error in a change of 23%, against a bar of 9% and 39% for predicting no change", "least_change_taken_as_resolved": "26%"}, "mean bond length": {"bar": "missed, with an error in a change of 2.7% among films, against a bar of 2% and 22% for predicting no change", "least_change_taken_as_resolved": "4%"}, "mean coordination number": {"bar": "missed, with an error in a change of 13% (15% among films), against a bar of 10% and 69% for predicting no change", "least_change_taken_as_resolved": "17%"}}}, "atoms_in_the_cell": {"Al": 5, "Ba": 6, "Ca": 3, "N": 9, "O": 51, "Si": 24}, "density_g_per_cm3": 3.213, "youngs_modulus_gpa": 79.12, "mean_coordination": 4.684, "mean_bond_length_angstrom": 2.036, "formation_energy_ev_per_atom": -2.801, "static_dielectric_constant": 8.581, "refractive_index": 1.655, "tauc_gap_ev": 5.326, "bulk_modulus_gpa": 54.961, "shear_modulus_gpa": 31.395, "electronic_dielectric_constant": 2.69, "hse06_gap_between_levels_at_gamma_ev": 4.386, "failures": [], "structure_from_the_learned_potential": {"cubic_cell_side_angstrom": 11.213, "positions_angstrom": {"Al": [[6.021, 1.507, 3.547], [9.162, 5.9, 6.119], [2.337, 2.078, 7.899], [8.322, 11.082, 2.149], [1.509, 2.852, 2.387]], "Ba": [[2.397, 4.683, 10.608], [10.669, 8.8, 4.593], [5.451, 0.637, 9.427], [8.048, 2.637, 6.475], [9.637, 2.111, 10.658], [4.903, 9.831, 1.544]], "Ca": [[0.715, 9.16, 8.608], [0.891, 4.518, 5.646], [3.048, 10.261, 6.071]], "N": [[5.473, 0.737, 5.167], [7.836, 11.076, 6.442], [5.251, 10.088, 7.32], [3.905, 7.828, 5.464], [4.331, 3.472, 5.563], [9.514, 7.183, 9.099], [10.293, 5.643, 4.798], [2.28, 8.548, 10.342], [4.058, 7.718, 8.211]], "O": [[5.741, 2.221, 7.492], [9.566, 4.521, 10.074], [6.62, 0.37, 2.384], [5.236, 5.053, 7.585], [10.383, 9.242, 10.45], [9.866, 5.005, 7.475], [2.05, 6.948, 1.4], [2.051, 2.312, 0.818], [1.198, 10.996, 7.395], [0.613, 9.195, 1.291], [7.668, 9.305, 1.978], [9.699, 2.461, 4.256], [10.011, 0.968, 7.58], [7.528, 5.187, 6.047], [9.53, 11.062, 3.491], [10.896, 6.549, 2.445], [8.732, 7.406, 0.521], [4.547, 5.009, 3.075], [1.939, 6.44, 3.887], [9.603, 10.955, 0.902], [9.005, 4.489, 2.629], [0.869, 2.38, 6.934], [4.039, 6.455, 10.65], [8.596, 7.088, 3.144], [1.646, 8.051, 6.889], [4.113, 7.62, 2.865], [6.205, 9.317, 4.958], [9.543, 9.659, 8.0], [0.416, 1.571, 2.813], [8.705, 1.941, 1.852], [3.069, 3.667, 8.058], [2.847, 5.672, 6.598], [8.078, 0.532, 9.172], [6.084, 6.734, 4.299], [1.165, 4.531, 1.9], [7.188, 8.584, 8.583], [6.2, 7.293, 6.782], [8.916, 7.604, 6.555], [0.13, 6.991, 11.025], [2.125, 9.164, 4.022], [0.72, 0.183, 11.011], [6.354, 6.926, 1.761], [0.034, 0.504, 5.209], [2.364, 3.453, 3.828], [7.204, 2.81, 3.866], [3.423, 1.195, 6.86], [4.598, 2.387, 3.037], [3.51, 0.191, 0.127], [5.066, 8.988, 9.968], [2.22, 1.694, 9.565], [7.526, 5.581, 8.582]], "Si": [[3.997, 3.618, 3.858], [3.076, 7.318, 6.895], [6.626, 5.757, 7.249], [5.628, 7.862, 5.355], [1.212, 6.037, 2.446], [8.601, 2.966, 3.07], [1.342, 7.993, 0.371], [6.283, 10.638, 6.043], [7.829, 7.723, 1.846], [3.918, 4.444, 6.925], [10.931, 10.262, 0.419], [2.933, 7.798, 4.03], [9.903, 7.657, 10.659], [8.715, 11.111, 7.835], [9.667, 5.837, 3.285], [5.292, 6.452, 2.922], [2.191, 1.011, 11.045], [4.79, 1.879, 6.246], [0.213, 0.886, 6.781], [5.524, 8.755, 8.313], [8.683, 8.25, 8.03], [10.514, 1.083, 3.854], [9.172, 5.475, 8.893], [3.764, 7.84, 9.921]]}}, "structure_relaxed_by_dft": {"cubic_cell_side_angstrom": 11.168, "positions_angstrom": {"Al": [[5.965, 1.501, 3.515], [9.121, 5.872, 6.058], [2.306, 2.087, 7.868], [8.246, 11.024, 2.116], [1.481, 2.835, 2.42]], "Ba": [[2.17, 4.693, 10.525], [10.628, 8.759, 4.543], [5.489, 0.678, 9.423], [8.076, 2.626, 6.405], [9.718, 2.054, 10.627], [4.844, 9.791, 1.443]], "Ca": [[0.748, 9.156, 8.59], [0.856, 4.507, 5.665], [3.076, 10.262, 6.048]], "N": [[5.473, 0.739, 5.16], [7.839, 11.053, 6.451], [5.258, 10.061, 7.309], [3.903, 7.831, 5.443], [4.339, 3.467, 5.562], [9.514, 7.128, 9.043], [10.239, 5.589, 4.734], [2.294, 8.535, 10.332], [4.035, 7.705, 8.18]], "O": [[5.792, 2.234, 7.479], [9.665, 4.485, 10.007], [6.555, 0.37, 2.343], [5.222, 5.028, 7.608], [10.369, 9.172, 10.415], [9.872, 4.975, 7.4], [2.055, 6.888, 1.408], [1.989, 2.332, 0.828], [1.235, 10.982, 7.371], [0.605, 9.127, 1.325], [7.584, 9.257, 1.916], [9.652, 2.462, 4.185], [9.997, 0.983, 7.618], [7.492, 5.152, 6.013], [9.437, 11.006, 3.473], [10.834, 6.573, 2.418], [8.708, 7.339, 0.503], [4.488, 4.992, 3.071], [1.906, 6.475, 3.9], [9.55, 10.873, 0.904], [8.951, 4.48, 2.545], [0.868, 2.386, 6.853], [3.971, 6.367, 10.592], [8.535, 7.071, 3.119], [1.617, 8.021, 6.857], [4.097, 7.611, 2.84], [6.251, 9.276, 4.959], [9.55, 9.615, 7.985], [0.435, 1.503, 2.824], [8.652, 1.912, 1.798], [3.04, 3.667, 8.044], [2.842, 5.663, 6.562], [8.083, 0.496, 9.21], [6.054, 6.706, 4.266], [1.093, 4.507, 1.957], [7.185, 8.544, 8.559], [6.178, 7.246, 6.77], [8.889, 7.566, 6.515], [0.163, 6.923, 10.975], [2.141, 9.197, 4.0], [0.712, 0.161, 10.998], [6.319, 6.85, 1.715], [11.124, 0.473, 5.213], [2.321, 3.45, 3.866], [7.15, 2.811, 3.802], [3.455, 1.211, 6.896], [4.526, 2.366, 3.029], [3.493, 0.269, 0.029], [5.069, 8.913, 9.959], [2.011, 1.781, 9.53], [7.547, 5.502, 8.55]], "Si": [[3.958, 3.606, 3.871], [3.062, 7.307, 6.861], [6.611, 5.711, 7.239], [5.631, 7.832, 5.339], [1.186, 6.025, 2.468], [8.544, 2.96, 3.001], [1.359, 7.946, 0.388], [6.293, 10.602, 6.036], [7.774, 7.675, 1.803], [3.907, 4.437, 6.921], [10.886, 10.188, 0.442], [2.929, 7.816, 4.011], [9.889, 7.588, 10.608], [8.71, 11.064, 7.849], [9.607, 5.819, 3.232], [5.254, 6.421, 2.891], [2.136, 1.058, 10.983], [4.816, 1.887, 6.25], [0.21, 0.887, 6.763], [5.513, 8.72, 8.298], [8.678, 8.211, 7.995], [10.441, 1.055, 3.833], [9.199, 5.423, 8.833], [3.749, 7.775, 9.887]]}}, "run_times": ["melt and quench on the learned potential PET-MAD-S 1.6 (with VASP's single points, to correct its pressure), 6 runs (98 to 103 atoms): 5,642 to 15,181 s each on 4 vCPUs (AMD EPYC).", "r²SCAN+rVV10 relaxation in VASP, 6 runs (98 to 103 atoms): 361 to 801 s each on 16 vCPUs (AMD EPYC, Intel Xeon).", "r²SCAN response to a field in VASP, 4 runs (98 to 103 atoms): 1,227 to 2,889 s each on 16 vCPUs (AMD EPYC, Intel Xeon).", "r²SCAN+rVV10 force constants in VASP, 4 runs (98 to 103 atoms): 441 to 622 s each on 16 vCPUs (AMD EPYC, Intel Xeon).", "r²SCAN+rVV10 elastic constants in VASP, 6 runs (98 to 103 atoms): 432 to 866 s each on 16 vCPUs (AMD EPYC, Intel Xeon).", "HSE06 levels in VASP, 4 runs (98 to 103 atoms): 176 to 404 s each on 16 vCPUs (AMD EPYC, Intel Xeon).", "r²SCAN optical spectrum in VASP, 4 runs (98 to 103 atoms): 398 to 650 s each on 16 vCPUs (AMD EPYC, Intel Xeon)."]}